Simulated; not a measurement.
{"formula": "PdPtZn", "space_group": "Cmcm", "property": "relaxed structure and formation energy", "method": {"name": "r²SCAN", "program": "our DFT code", "known_error": "On alloys and other crystals with few anions or none in our tests, it missed measured formation enthalpies by 0.05 eV per atom and volumes by 1.5% on average. Its competing phases and elements may have used any of our builds. Put on one zero, their energies agreed within 0.13 meV per atom in nine of ten, but about one magnetic run in fifty ended in another state."}, "notes": ["A learned potential took the relaxation's first steps, and DFT finished it. No distortion of lower symmetry was looked for, except any that an order of spins or orbitals brings, so the crystal may be unstable against one.", "The values with spin–orbit coupling rest on a further run, with no atom moved. All the others leave it out. In our tests on six compounds, our DFT code and VASP differed by 0.01 eV per atom on average in the coupling's effect on the formation energy.", "The hull is built from a list of measured and predicted phases of these elements, in the same method. Most of those were relaxed by a learned potential and then loosely by DFT, which in a few left the potential's cell as it was.", "In our tests the cohesive energies of 22 transition metals missed by 0.4 eV per atom on average, and a compound carries its elements' errors in proportion.", "The states at the Fermi level are averaged over about 0.1 eV.", "The formation energy is relative to fcc Pd (ferromagnetic in r²SCAN, unlike the real metal; the moments lower that metal by about 10 meV per Pd atom), fcc Pt and hcp Zn."], "values": {"formation_energy_eV_per_atom": -0.46, "energy_above_hull_meV_per_atom": 7, "cohesive_energy_eV_per_atom": 4.21, "band_gap_eV": 0.0, "states_at_fermi_level_per_eV_per_atom": 0.41, "unenhanced_sommerfeld_coefficient_mJ_per_K2_per_mol_of_atoms": 0.96, "density_g_per_cm3": 14.15, "volume_Å3_per_atom": 14.35, "magnetic_order": "none", "formation_energy_with_spin_orbit_eV_per_atom": -0.441, "band_gap_with_spin_orbit_eV": 0.0, "states_at_fermi_level_with_spin_orbit_per_eV_per_atom": 0.43, "dimensions_of_bonding": 3, "is_polar": false, "nearest_neighbours_Å": {"Pd–Zn": 2.61, "Pt–Zn": 2.61}, "neighbours": {"Pd": "4 Zn (2 at 2.61 and 2 at 2.62 Å), 2 Pd at 2.83 Å and 6 Pt (2 at 2.83 and 4 at 2.84 Å) [cuboctahedron]", "Pt": "4 Zn (2 at 2.61 and 2 at 2.62 Å), 2 Pt at 2.83 Å and 6 Pd (2 at 2.83 and 4 at 2.84 Å) [cuboctahedron]", "Zn": "4 Pd (2 at 2.61 and 2 at 2.62 Å), 4 Pt (2 at 2.61 and 2 at 2.62 Å) and 4 Zn at 2.84 Å [cuboctahedron]"}, "lowest_mixture_of_other_formulas": [{"formula": "Pd2Zn", "space_group": "Pnma", "share_of_atoms": 0.467, "formation_energy_eV_per_atom": -0.48, "structure_is_from": "the Materials Project"}, {"formula": "Pt3Zn", "space_group": "Pm-3m", "share_of_atoms": 0.267, "formation_energy_eV_per_atom": -0.364, "structure_is_from": "the Materials Project"}, {"formula": "PdPt6Zn5", "space_group": "Immm", "share_of_atoms": 0.267, "formation_energy_eV_per_atom": -0.547, "structure_is_from": "Alexandria"}], "energy_above_that_mixture_meV_per_atom": 7}, "structure": {"cell": {"a": 4.016, "b": 10.692, "c": 4.011}, "sites": [["Pd", "4c", 0, 0.0932, 0.25], ["Pt", "4c", 0, 0.4067, 0.25], ["Zn", "4c", 0, 0.7505, 0.25]], "relaxed_in": "r²SCAN", "before_relaxation": {"source": "a calculated one from the Alexandria database", "space_group": "Cmcm", "cell": {"a": 4.058, "b": 10.815, "c": 4.047}, "sites": [["Pd", "4c", 0, 0.0924, 0.25], ["Pt", "4c", 0, 0.4076, 0.25], ["Zn", "4c", 0, 0.7505, 0.25]]}}, "notes_on_the_results": {"notes": ["Another structure of this formula, one from OQMD in space group Pm, lies 1 meV per atom above the crystal, which counts as a tie, and has nearly the same volume.", "No lower state came from starting with parallel spins."]}, "run_times": {"relaxation_and_ground_state": ["The learned potential PET-MAD, first guess at the structure, which DFT may not use (6 atoms): 10 s on 4 vCPUs (AMD EPYC).", "Our DFT code, r²SCAN single point, 5 runs (6 atoms): from 10 s (420 k-points, light settings) to 20 s (972 k-points) on 4 vCPUs (Intel Xeon), summing to 80 s.", "Our DFT code, r²SCAN relaxation (6 atoms, 480 k-points, 5 steps): 19 s on 4 vCPUs (Intel Xeon).", "Our DFT code, r²SCAN relaxation (6 atoms, 972 k-points, 5 steps): 8 s on 16 vCPUs (AMD EPYC).", "Our DFT code, r²SCAN single point with band energies (6 atoms, 512 k-points, bands at 375 k-points): 7 s on 16 vCPUs (AMD EPYC).", "Our DFT code, r²SCAN single point with density of states (6 atoms, 256 k-points, 2,048-point k-mesh for the density of states): 32 s on 4 vCPUs (Intel Xeon).", "Our DFT code, r²SCAN+SOC single point with density of states (6 atoms, 256 k-points, 2,048-point k-mesh for the density of states): 28 s on 16 vCPUs (Intel Xeon).", "Together these used 21 vCPU-minutes."]}}